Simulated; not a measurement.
{"subject": "2H-MoSe₂ with Nb on 2% of the Mo sites (3.2×10²⁰ cm⁻³)", "series": ["Dopants on 2% of the Mo sites of 2H-MoSe₂ (3.2×10²⁰ cm⁻³)", "Nb on Mo in 2H-MoSe₂"], "host": {"name": "2H-MoSe₂", "space_group": "P6_3/mmc", "conventional_vectors_ang": {"a": [3.305, 0.0, 0.0], "b": [-1.653, 2.863, 0.0], "c": [0.0, 0.0, 13.093]}, "about": "Its lattice was relaxed beforehand in our DFT code, with r²SCAN+rVV10. It's the bulk layered crystal, and not a monolayer. Where the cell has several layers, only one holds a dopant.", "conduction_edge_at": "0.54 of the way from Γ to K", "valence_edge_at": "Γ"}, "cell": {"about": "One neutral dopant in a periodic cell with the undoped lattice, so the dopants form an ordered array, all of them substitutional, with no pairs, clusters or compensating defects. It doesn't show whether so much can be dissolved, or how much of it would be active in a real sample. In particular, one neutral dopant can't form a negative DX centre by taking another's electron.", "formula": "Mo49Se100Nb", "nearest_dopants_apart_ang": 13.1, "vectors_ang": [[0.0, 0.0, -13.093], [8.263, -14.313, 0.0], [-16.527, 0.0, 0.0]]}, "structure": {"method": "r²SCAN+rVV10 in VASP 6.6.1 (our patched build), on a k-mesh of 3×3×3, through Γ, with our own optimiser. PBEsol first relaxed 6 starts with no symmetry in a cell of 72 atoms: the dopant on its site, with its neighbours moved out or in, with a bond broken in either of two ways, and shaken. r²SCAN+rVV10 then relaxed the lowest few there, each with the symmetry that it nearly had, and the best once more with no symmetry and a bond stretched. The lowest, and up to three others that might be lower at this concentration, were then relaxed in this cell. A form with less symmetry is taken only if it's lower by about 0.03 eV. In r²SCAN+rVV10, a dopant whose valence differs from the replaced atom's began with a moment, and unless one is given lost it, or was lower without it. A hybrid's own relaxation, which wasn't run, might trap a carrier that this leaves free.", "site": "Mo site, beside 6 Se", "point_group": "-6m2", "keeps_the_site's_symmetry": true, "dopant's_move_ang": 0.0, "bonds_ang": ["Se 2.569", "Se 2.569", "Se 2.569", "Se 2.569", "Se 2.569", "Se 2.569"], "the_replaced_atom's_bonds_ang": ["Se 2.530", "Se 2.530", "Se 2.530", "Se 2.530", "Se 2.530", "Se 2.530"], "atoms_near_the_dopant_ang": ["Nb 0.000 0.000 0.000", "Se 1.686 -0.973 1.676", "Se 1.686 -0.973 -1.676", "Se -1.686 -0.973 1.676", "Se -1.686 -0.973 -1.676", "Se 0.000 1.947 1.676", "Se 0.000 1.947 -1.676", "Mo -3.326 -0.006 0.000", "Mo 3.326 -0.006 0.000", "Mo 1.668 -2.877 0.000", "Mo -1.668 -2.877 0.000", "Mo -1.658 2.883 0.000", "Mo 1.658 2.883 0.000", "Se 0.000 -3.815 1.653", "Se 0.000 -3.815 -1.653", "Se -3.304 1.907 1.653", "Se -3.304 1.907 -1.653", "Se 3.304 1.907 1.653", "Se 3.304 1.907 -1.653"]}, "lattice_strain": {"method": "r²SCAN+rVV10 in VASP 6.6.1 (our patched build): the doped cell's stress, less the undoped cell's and corrected for the plane waves' cutoff and the forces left on its atoms, over the host's stiffness. This is the strain that would free the cell, to first order, averaged over the dopant's orientations. It includes the free carriers' own effect. The bands below are at the undoped lattice, and the gap's further change is the undoped host's under this strain, in r²SCAN+rVV10.", "known_error": "Against measured lattices, for 17 dopants in Si, Ge, diamond, GaAs, GaSb and two oxides, the median error in the strain over the dopants' density was 0.25 Å³, or 9%, with every sign right, which passed our check. In those oxides, Nb's in SrTiO₃ was 1% too large, and Sn's in In₂O₃ 37% too small. It has no layered host.", "mean_linear_strain_percent": -0.024, "by_axis_percent": {"across c": 0.168, "along c": -0.409}, "linear_strain_over_the_dopants'_density_ang3": -0.76, "gap's_further_change_eV": -0.023}, "bands": {"method": "Each method is a self-consistent run in VASP 6.6.1 (our patched build) on the structure above, with a Gaussian smearing of 0.08 eV and no spin–orbit coupling. Our own script unfolds its orbitals by projecting them on the host's Bloch states. A doped cell's band edge is where most of the weight of the host's edge state has gone, so the dopant's own states may lie in the gap beyond it. Where the dopant splits degenerate states, an edge or valley is the mean of those that fold onto one k-point of the cell. Changes are from the same cell with no dopant, and an edge's own shift is against the mean potential at the cores of the host's atoms beyond the dopant's neighbours. A share on an atom is that of the weight within all the atoms' spheres. Carriers count as free where over half of their orbital (or 35%, if that gives a whole number of them) lies on the host's few states nearest the edge, or nearly all on its nearest dozen, and the edge itself holds some. Two filled orbitals that share one such state evenly count as one. The plane waves reach 330 eV, with the PAW files Mo_sv, Nb_sv and Se_GW. The undoped host's Fermi surface for that many carriers comes from fine k-meshes of its primitive cell, in the same method, at 0 K, and gives the rigid bands' values. The unfolded band's shift and slope at one pair of k-points then give the values with the dopant, and those with the same carriers in a uniform background in its place. Those points lie away from the array's Bragg planes, on HSE06's surface for the nearest of 0.5, 1, 2 or 3 carriers in the cell. An ordered array also slows an orbital just by mixing in the host's states that it folds nearby, as a random alloy wouldn't. So the slope is divided by that which the same mixture of up to 14 of the nearest would have in the rigid bands. The Fermi level and the edges keep the array's repulsion between those states, except among nearly level ones, whose mean is taken. The optical mass is ne²/ε₀ωp², with ωp unscreened, so a measured plasma edge lies lower by about √ε∞. It has no enhancement by phonons. None of these functionals has the carriers' dynamical screening, which narrows a real doped crystal's gap, and only the hybrid has part of their exchange. The array folds host states near the valence edge onto each other, and the dopant's self-consistent potential mixes them. The scattering potential is the root-mean-square matrix element between those that first become nearly level, about 0.25 eV from the edge and 0.44 Å⁻¹ apart, times the cell's volume. Where a second band is nearly level at the same wavevector, the mean includes the element with it too, which may be zero by symmetry. In the Born approximation the rate of scattering between them goes as its square. It isn't a mobility, and says nothing of scattering between other states. It's left out where the dopant mixes them strongly with further levels.", "known_error": "The masses missed our check against measured plasma energies: for 10 pairs of host and dopant, HSE06's median error was 32%, and the meta-GGAs' 19 to 34%. In HSE06, Mo in In₂O₃ got no mass, and counts as a miss. P in Ge was within 1%, Sn in In₂O₃ about 10% too light, C in GaAs 45% too heavy, and Nb in SrTiO₃ 65% too light. Two labs' masses for Al in ZnO themselves differ by a factor of 1.8. The rise of the absorption edge, or of the Fermi level over the valence edge, missed our check: for 10 donors in oxides and GaN, HSE06's was always above the measured one, by a median of 0.24 eV, or 82%, and the meta-GGAs' by 0.23 to 0.29 eV. It had the right order in 39 of the 41 pairs of one lab's samples that differ by over 0.05 eV. The gap's narrowing by carriers missed our check: for Si in β-Ga₂O₃ and Zn in GaAs, HSE06 gave only about 12% of that inferred from measurements, and the meta-GGAs about 5%. In our tests on F in ZnO and Al in Si, a cutoff of 620 eV with finer grids moved the meta-GGAs' change of gap, Fermi level and mass by at most 1%. For Al in 54 atoms of Si, a finer k-mesh moved HSE06's by 3%, 1% and under 1%. The array's shape matters. For 147 dopants in two shapes of cell, scaled to one concentration, r²SCAN's change of gap differed by a median of 0.012 eV (28% of it), and for one in ten by over 0.04 eV, or more than its own size. Between two shapes of cell, for 120 donors and acceptors in r²SCAN, the dopant's effect on the Fermi level differed by a median of 0.006 eV (2% of its depth), and for one in ten by over 0.04 eV (9%). Its effect on the mass differed by under 4% of the mass for nine in ten. ", "r²SCAN, a meta-GGA": {"k_mesh": "3×3×3, through Γ", "spin": "It was run without spin.", "outcome": "Each dopant gives 1 free hole to the host's valence band, or 3.2×10²⁰ cm⁻³.", "undoped_gap_eV": 0.998, "gap_change_eV": -0.02, "conduction_edge": {"shift_eV": 0.017, "weight_kept_percent": 99, "on_the_dopant_percent": 0.3}, "valence_edge": {"shift_eV": 0.037, "weight_kept_percent": 97, "on_the_dopant_percent": 2.1}, "next_valleys": [{"band": "conduction", "at": "0.25 of the way from K to H", "from_the_edge_when_undoped_eV": 0.179, "change_eV": 0.004}, {"band": "valence", "at": "K", "from_the_edge_when_undoped_eV": 0.323, "change_eV": -0.035}], "free_holes": {"with_the_dopant": {"fermi_level_below_the_valence_edge_eV": 0.161, "fermi_level_below_the_conduction_edge_eV": 1.139, "optical_mass_in_electron_masses": 0.974, "unscreened_plasma_energy_eV": 0.676}, "undoped_in_a_uniform_background": {"gap_change_eV": 0.004, "fermi_level_below_the_valence_edge_eV": 0.179, "optical_mass_in_electron_masses": 0.949, "unscreened_plasma_energy_eV": 0.685}, "undoped_with_rigid_bands": {"fermi_level_below_the_valence_edge_eV": 0.18, "optical_mass_in_electron_masses": 0.946, "optical_mass_by_axis": {"across c": 0.864, "along c": 1.17}, "unscreened_plasma_energy_eV": 0.686, "states_at_the_fermi_level_per_eV_cm3": 2.7e+21}, "rigid_bands'_change_with_spin_orbit_coupling": {"fermi_level's_depth_eV": 0.001, "optical_mass_percent": -1}}, "band_at_the_fermi_surface": {"slope_over_the_undoped_band's": 0.97, "with_only_the_seven_nearest_put_down_to_the_array": 0.95, "with_the_array's_own_slowing": 0.8, "weight_kept_percent": 84, "on_the_dopant_percent": 4.1, "mostly_in_its_shell": "d", "on_the_replaced_atom_when_undoped_percent": 1.4}, "scattering_potential_for_holes_eV_ang3": 110.0}, "TASK, a meta-GGA made for band gaps": {"k_mesh": "3×3×3, through Γ", "spin": "It was run without spin.", "outcome": "Each dopant gives 1 free hole to the host's valence band, or 3.2×10²⁰ cm⁻³.", "undoped_gap_eV": 1.223, "gap_change_eV": -0.027, "conduction_edge": {"shift_eV": 0.015, "weight_kept_percent": 98, "on_the_dopant_percent": 0.2}, "valence_edge": {"shift_eV": 0.043, "weight_kept_percent": 97, "on_the_dopant_percent": 2.2}, "next_valleys": [{"band": "conduction", "at": "0.25 of the way from K to H", "from_the_edge_when_undoped_eV": 0.032, "change_eV": 0.006}, {"band": "valence", "at": "K", "from_the_edge_when_undoped_eV": 0.33, "change_eV": -0.038}], "free_holes": {"with_the_dopant": {"fermi_level_below_the_valence_edge_eV": 0.168, "fermi_level_below_the_conduction_edge_eV": 1.364, "optical_mass_in_electron_masses": 0.924, "unscreened_plasma_energy_eV": 0.694}, "undoped_in_a_uniform_background": {"gap_change_eV": 0.003, "fermi_level_below_the_valence_edge_eV": 0.19, "optical_mass_in_electron_masses": 0.9, "unscreened_plasma_energy_eV": 0.703}, "undoped_with_rigid_bands": {"fermi_level_below_the_valence_edge_eV": 0.19, "optical_mass_in_electron_masses": 0.898, "optical_mass_by_axis": {"across c": 0.827, "along c": 1.08}, "unscreened_plasma_energy_eV": 0.704, "states_at_the_fermi_level_per_eV_cm3": 2.6e+21}}, "band_at_the_fermi_surface": {"slope_over_the_undoped_band's": 0.97, "with_only_the_seven_nearest_put_down_to_the_array": 0.95, "with_the_array's_own_slowing": 0.78, "weight_kept_percent": 82, "on_the_dopant_percent": 4.5, "mostly_in_its_shell": "d", "on_the_replaced_atom_when_undoped_percent": 1.4}, "scattering_potential_for_holes_eV_ang3": 130.0}, "LAK, a meta-GGA made for gaps and bonding": {"k_mesh": "3×3×3, through Γ", "spin": "It was run without spin.", "outcome": "Each dopant gives 1 free hole to the host's valence band, or 3.2×10²⁰ cm⁻³.", "undoped_gap_eV": 1.063, "gap_change_eV": -0.023, "conduction_edge": {"shift_eV": 0.017, "weight_kept_percent": 99, "on_the_dopant_percent": 0.3}, "valence_edge": {"shift_eV": 0.041, "weight_kept_percent": 97, "on_the_dopant_percent": 2.1}, "next_valleys": [{"band": "conduction", "at": "0.25 of the way from K to H", "from_the_edge_when_undoped_eV": 0.172, "change_eV": 0.005}, {"band": "valence", "at": "K", "from_the_edge_when_undoped_eV": 0.315, "change_eV": -0.03}], "free_holes": {"with_the_dopant": {"fermi_level_below_the_valence_edge_eV": 0.163, "fermi_level_below_the_conduction_edge_eV": 1.202, "optical_mass_in_electron_masses": 0.963, "unscreened_plasma_energy_eV": 0.68}, "undoped_in_a_uniform_background": {"gap_change_eV": 0.001, "fermi_level_below_the_valence_edge_eV": 0.182, "optical_mass_in_electron_masses": 0.937, "unscreened_plasma_energy_eV": 0.689}, "undoped_with_rigid_bands": {"fermi_level_below_the_valence_edge_eV": 0.182, "optical_mass_in_electron_masses": 0.936, "optical_mass_by_axis": {"across c": 0.87, "along c": 1.1}, "unscreened_plasma_energy_eV": 0.69, "states_at_the_fermi_level_per_eV_cm3": 2.7e+21}}, "band_at_the_fermi_surface": {"slope_over_the_undoped_band's": 0.97, "with_only_the_seven_nearest_put_down_to_the_array": 0.95, "with_the_array's_own_slowing": 0.79, "weight_kept_percent": 83, "on_the_dopant_percent": 4.1, "mostly_in_its_shell": "d", "on_the_replaced_atom_when_undoped_percent": 1.4}, "scattering_potential_for_holes_eV_ang3": 110.0}, "no_result": {"HSE06": "It wasn't run in this cell."}, "agreement": "The methods agree on the number of free carriers. At the undoped lattice the gap narrows in r²SCAN, TASK and LAK. Against the rigid bands', the optical mass changes by no more than 8% in r²SCAN, TASK and LAK."}, "run_times": ["PBEsol relaxation of a doped cell in VASP, 6 runs (72 atoms): 568 to 1,258 s each on 16 vCPUs (AMD EPYC, Intel Xeon).", "r²SCAN+rVV10 relaxation of a doped cell in VASP, 3 runs (72 to 150 atoms): 1,046 to 3,887 s each on 32 vCPUs (AMD EPYC).", "r²SCAN bands of the doped cell in VASP (150 atoms): 3,758 s on 32 vCPUs (AMD EPYC).", "r²SCAN bands of the undoped cell in VASP (150 atoms): 2,495 s on 32 vCPUs (AMD EPYC).", "r²SCAN bands of the undoped cell with carriers in a uniform background in VASP (150 atoms): 2,523 s on 32 vCPUs (Intel Xeon).", "TASK bands of the doped cell in VASP (150 atoms): 2,275 s on 32 vCPUs (Intel Xeon).", "TASK bands of the undoped cell in VASP (150 atoms): 2,337 s on 32 vCPUs (Intel Xeon).", "TASK bands of the undoped cell with carriers in a uniform background in VASP (150 atoms): 1,052 s on 32 vCPUs (AMD EPYC).", "LAK bands of the doped cell in VASP (150 atoms): 2,677 s on 32 vCPUs (AMD EPYC).", "LAK bands of the undoped cell in VASP (150 atoms): 3,964 s on 32 vCPUs (AMD EPYC).", "LAK bands of the undoped cell with carriers in a uniform background in VASP (150 atoms): 2,312 s on 32 vCPUs (Intel Xeon).", "r²SCAN+rVV10 stress of the doped cell in VASP (150 atoms): 4,249 s on 32 vCPUs (AMD EPYC).", "r²SCAN+rVV10 stress of the undoped cell in VASP (150 atoms): 3,152 s on 32 vCPUs (AMD EPYC)."]}